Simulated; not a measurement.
{"formula": "KYb(BH4)4", "space_group": "C2/c", "property": "Bader charges", "method": {"name": "r²SCAN, with Bader's analysis of the density", "program": "our DFT code", "known_error": "In our tests on over 100 crystals, our DFT code's and VASP's mean charges of an element differed by 0.01 e in the median, and by about 0.3 e at most, in perchlorates, where our DFT code's match a calculation with all the electrons."}, "notes": ["A Bader charge is not an oxidation state: in a salt it's usually smaller, and in an alloy it also counts how the atoms share the space.", "Our own script averages the atoms' charges, and gives any maximum of the density on a bond between two like atoms of a non-metal or metalloid to those atoms.", "The values leave out spin–orbit coupling.", "The remaining notes are on the crystal's structure and ground state.", "r²SCAN binds trivalent Yb too weakly, by about 0.6 eV for each Yb atom beyond its usual error, and divalent YbCl₂ by 0.4, in our tests against measurement. It also puts Yb's filled 4f levels too high, which narrows the gap of a compound of divalent Yb or closes it.", "Beside the open 4f shell of trivalent Ce, Eu or Yb, the gap in r²SCAN usually opens at the 4f levels, and was 4 to 8 times too narrow in our tests on five oxides.", "With spin–orbit coupling a gap in r²SCAN is usually too narrow, so it needn't be nearer the real one than the gap without.", "r²SCAN can choose the wrong magnetic order, or give one to a crystal that really has none."], "caution": "The crystal's structure or ground state is in some doubt; see the notes after the results.", "values": {"mean_charges_e": {"K": 0.89, "Yb": 2.0, "B": 1.76, "H": -0.62}, "mean_basin_volumes_Å3": {"K": 22.1, "Yb": 13.3, "B": 3.9, "H": 11.2}}, "structure": {"cell": {"a": 8.298, "b": 12.412, "c": 9.612, "beta": 90.37}, "sites": [["K", "4a", 0, 0, 0], ["Yb", "4e", 0, 0.3659, 0.25], ["B", "8f", 0.0009, 0.2575, 0.0416], ["B", "8f", 0.237, 0.4817, 0.2508], ["H", "8f", 0.0053, 0.2087, 0.9344], ["H", "8f", 0.0201, 0.3545, 0.4807], ["H", "8f", 0.1084, 0.2283, 0.3805], ["H", "8f", 0.1285, 0.2509, 0.1086], ["H", "8f", 0.1407, 0.4905, 0.8403], ["H", "8f", 0.1468, 0.0391, 0.249], ["H", "8f", 0.1662, 0.4844, 0.1378], ["H", "8f", 0.2278, 0.1137, 0.7278]], "relaxed_in": "r²SCAN", "starting_structure": "a measured one from the Crystallography Open Database"}, "ground_state": {"method": "r²SCAN", "program": "our DFT code", "energy_above_hull_meV_per_atom": 31, "magnetic_order": "antiferromagnetic", "kind_of_order_is_decided_in_this_method": false}, "notes_on_the_results": {"notes": ["The basins leave out 7% of the cell, where the density is under 0.001 electrons per bohr³.", "The remaining notes are on the crystal's structure and ground state.", "The crystal's relaxation began in space group Cmcm with 44 atoms in the primitive cell, and didn't keep that symmetry.", "The magnetic order is undecided, since the lowest states are too close to rank with confidence.", "The gap depends on the order: in r²SCAN and on the same k-points, another state, with a net moment of 1.0 μB per formula unit, has a gap that is 0.06 eV narrower."]}, "run_times": {"this_property": ["Our DFT code, r²SCAN single point with Bader charges (88 atoms, 45 k-points, spin-polarised): 7.3 min on 16 vCPUs (AMD EPYC)."]}}